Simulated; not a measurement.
{"formula": "LiLa2Rh4P3", "space_group": "P-4m2", "property": "plasma frequency and Fermi velocity", "method": {"name": "r²SCAN", "program": "The DFT code and BoltzTraP2 26.3.1", "known_error": "In our tests on 28 metals, its plasma frequencies missed the measured ones by 13% in the median and were mostly too high, most of all in the magnets Fe and FeSn, at 1.7 and 2.6 times the measured."}, "notes": ["BoltzTraP2 interpolated the bands from 315 irreducible k-points. The sums over the Fermi surface are at 300 K, without spin–orbit coupling. The plasma frequency is Drude's, unscreened. All electrons are taken to have one mean free path λ, which isn't calculated. Correlations that make electrons heavier are left out."], "structure": {"cell": {"a": 4.081, "c": 10.038}, "sites": [["Li", "1a", 0, 0, 0], ["La", "2g", 0, 0.5, 0.2423], ["Rh", "1c", 0.5, 0.5, 0.5], ["Rh", "1d", 0, 0, 0.5], ["Rh", "2g", 0, 0.5, 0.8664], ["P", "1b", 0.5, 0.5, 0], ["P", "2g", 0, 0.5, 0.6332]], "relaxed_in": "r²SCAN", "starting_structure": "a calculated one from the Alexandria database"}, "values": {"plasma_frequency_eV": 2.63, "rms_fermi_velocity_1e5_m_per_s": 3.63, "resistivity_times_mean_free_path_1e-16_ohm_m2": 28.6, "lowest_plasma_frequency_eV": 1.71, "highest_plasma_frequency_eV": 2.99, "resistivity_times_mean_free_path_along_best_axis_1e-16_ohm_m2": 22.3, "resistivity_times_mean_free_path_along_worst_axis_1e-16_ohm_m2": 64.9}, "ground_state": {"method": "r²SCAN", "program": "dft", "energy_above_hull_meV_per_atom": 6, "magnetic_order": "none"}, "notes_on_the_results": {"notes": ["The plasma frequency is 2.99 eV in the ab plane and 1.71 along c, with a root mean square of 2.63. On their own k-mesh, these sums have 0.34 states per eV and atom at the Fermi level.", "The resistivity times λ is 22.3 × 10⁻¹⁶ Ω m² in the ab plane and 64.9 along c, with a harmonic mean of 28.6."]}, "run_times": {"this_property": ["r²SCAN single point with band energies (10 atoms, 256 k-points, bands at 56 k-points): 16 s on 4 vCPUs (AMD EPYC).", "r²SCAN single point with band energies, 4 runs (10 atoms, 256 k-points): from 8 s (bands at 135 k-points) to 26 s (bands at 320 k-points) on 16 vCPUs, summing to 70 s.", "BoltzTraP2, band interpolation and Boltzmann transport, 3 runs (10 atoms, 7 bands): from 4 s (56 irreducible k-points) to 4 s (315 irreducible k-points) on 4 vCPUs (AMD EPYC), summing to 12 s.", "Together these used 21 vCPU-minutes."]}}